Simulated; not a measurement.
{"formula": "K3Na(SeO3)2", "space_group": "P-3m1", "property": "relaxed structure and formation energy", "method": {"name": "r²SCAN", "program": "dft", "known_error": "On oxides and halides in our tests, it missed measured formation enthalpies by 0.07 eV per atom and volumes by 1% on average. Its competing phases and elements may have used any of our builds. Put on one zero, their energies agreed within 0.13 meV per atom in nine of ten, but about one magnetic run in fifty ended in another state."}, "notes": ["A learned potential took the relaxation's first steps, and DFT finished it. No distortion of lower symmetry was looked for, except any that an order of spins or orbitals brings, so the crystal may be unstable against one.", "The hull is built from a list of measured and predicted phases of these elements, in the same method. Most of those were relaxed by a learned potential and then loosely by DFT, which in a few left the potential's cell as it was.", "A label such as K1 counts that element's sites, in the structure's order.", "The formation energy is relative to bcc K, bcc Na, trigonal Se and O₂ molecules.", "Our list of phases has no other structure of this formula, so none was compared.", "The gap in r²SCAN is typically 20 to 30% too narrow, by our tests."], "structure": {"cell": {"a": 5.906, "c": 6.942}, "sites": [["K", "1a", 0, 0, 0], ["K", "2d", "1/3", "2/3", 0.3528], ["Na", "1b", 0, 0, 0.5], ["Se", "2d", "1/3", "2/3", 0.8187], ["O", "6i", 0.1837, 0.8163, 0.7146]], "relaxed_in": "r²SCAN", "before_relaxation": {"source": "a calculated one from the Alexandria database", "space_group": "P-3m1", "cell": {"a": 6.038, "c": 7.081}, "sites": [["K", "1a", 0, 0, 0], ["K", "2d", "1/3", "2/3", 0.3525], ["Na", "1b", 0, 0, 0.5], ["Se", "2d", "1/3", "2/3", 0.8179], ["O", "6i", 0.184, 0.816, 0.7157]]}}, "values": {"formation_energy_eV_per_atom": -1.601, "energy_above_hull_meV_per_atom": 1, "cohesive_energy_eV_per_atom": 3.74, "band_gap_eV": 4.6, "gap_is_direct": false, "least_direct_gap_eV": 4.81, "density_g_per_cm3": 3.12, "volume_Å3_per_atom": 17.47, "magnetic_order": "none", "dimensions_of_bonding": 3, "is_polar": false, "nearest_neighbours_Å": {"Se–O": 1.69, "Na–O": 2.4, "K–O": 2.73}, "neighbours": {"K1": "6 O at 2.73 Å", "K2": "9 O (3 at 2.94 and 6 at 2.99 Å), 5 Se (1 at 3.23, 3 at 3.61 and 1 at 3.71 Å) and 3 Na at 3.56 Å", "Na": "6 O at 2.40 Å [NaO₆ octahedron, angles 85 to 95°]", "Se": "3 O at 1.69 Å and 8 K at 3.23 to 3.71 Å", "O": "1 Se at 1.69 Å, 1 Na at 2.40 Å and 4 K (1 at 2.73, 1 at 2.94 and 2 at 2.99 Å)"}, "shortest_distances_of_other_pairs_Å": {"K–Na": 3.47, "K–K": 3.98}, "lowest_mixture_of_other_formulas": [{"formula": "K2SeO3", "space_group": "P-3", "share_of_atoms": 0.5, "formation_energy_eV_per_atom": -1.605, "structure_is_by_analogy": true}, {"formula": "KNaSeO3", "space_group": "P-3m1", "share_of_atoms": 0.5, "formation_energy_eV_per_atom": -1.598, "structure_is_from": "our own calculations"}], "energy_above_that_mixture_meV_per_atom": 1}, "notes_on_the_results": {"notes": ["Through its 6 O, Na shares corners with 6 Se. Through its 3 O, Se shares corners with 3 Na. That count leaves out K.", "The relaxed crystal is itself among the listed phases, one from Alexandria.", "No moments survive from a start with parallel spins.", "The band gap is indirect, from A to K. The least direct gap lies at a point near k = (0.31, 0.31, 0). Here k is in the reciprocal axes of the conventional cell."]}, "run_times": {"relaxation_and_ground_state": ["The learned potential PET-MAD, first guess at the structure, which DFT may not use (12 atoms): 15 s on 4 vCPUs (Intel Xeon).", "r²SCAN single point, 2 runs (12 atoms): 11 s (243 k-points) and 16 s (4×4×4 k-mesh, spin-polarised) on 4 vCPUs (Intel Xeon).", "r²SCAN relaxation (12 atoms, 4×4×4 k-mesh, 5 steps): 18 s on 4 vCPUs (Intel Xeon).", "r²SCAN single point with band energies, 3 runs (12 atoms, 4×4×4 k-mesh): from 7 s (bands at 7 k-points) to 18 s (bands at 40 k-points) on 4 vCPUs (Intel Xeon), summing to 32 s.", "Together these used 6.1 vCPU-minutes."]}}